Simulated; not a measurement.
{"series": "A molecule breaks one of a surface atom's bonds (the etchant: HF; the proton's relay: NH₃; the atom's end groups: (OH); the atom's bonds to the solid: 3; the kind of bond: an end group's)", "what_changes": "the surface and its site", "about": "These values are gathered from the members' own records, and the series may have further members that aren't given here. A pair of members is compared in the methods that have both. The methods disagree on it if two put it in opposite orders, each by more than any stated margin, and it's otherwise too close to tell if one is within that margin. Signs are counted likewise. A percentage is null where the mean size is within the margin. Agreement between methods doesn't show that they're right.", "quantities": [{"quantity": "the barrier from the lowest earlier minimum on the surface to the saddle, in eV", "methods_and_checks": [{"for": ["amorphous SiO₂ with 1.4 free OH per nm²; site 1; (*O)₃Si(OH); bond to OH", "amorphous SiO₂ with 1.4 free OH per nm²; site 2; (*O)₃Si(OH); bond to OH", "amorphous SiO₂ with 2.1 OSiMe₃ and 2.1 OH per nm²; site 2; (*O)₃Si(OH); bond to OH", "α-quartz SiO₂(10-10) with 7.6 vicinal silanols per nm²; site 1; (*O)₃Si(OH); bond to OH", "β-Si₃N₄(0001) with 6.0 OH and 6.0 NH per nm²; site 1; (*N)₂(*NH)Si(OH); bond to OH"], "about": "Plane-wave PAW DFT on slabs in VASP 6.6.1, with no zero-point terms. A learned potential proposed the structures, r²SCAN+rVV10 converged them, and any other method is a single point on those. Where 17 saddles from the same search were set against experiments, mostly for small molecules on silicon and metals, r²SCAN+rVV10's energy from the gas was off by 0.38 eV on average (70% of their mean size), and too low in 16. Against seven measured activation energies of eliminations from silanes, halodisilanes and germanes in the gas, r²SCAN+rVV10 with zero-point terms was off by 0.18 eV on average (8%), and missed our mark on the changes between like reactions (0.28 eV off, or about 100% of their mean size). On those molecules ωB97M-V (7%) and CCSD(T) (5%) met our marks. The highest step of one atom's removal didn't predict the measured activation energies of eight whole etches of Si and SiO₂, and missed our mark. Three of those, all by halogens or their atoms, had a stage for which no path to a stable product was found, and the other five were off by 0.8 eV on average (about 80%). These checks, and any counts of repeated searches, are from calculations in our DFT code, another code. The quickest 26 of 28 steps that were searched afresh in both codes had the same sort of outcome, though in one a search found only a part of the path. Their r²SCAN+rVV10 barriers and other energies differed by a mean 0.018 eV (under 2%), and by at most 0.05 eV but for two reaction energies (0.13 and 0.28 eV), whose searches probably found different products. The other 2 weren't compared. RPBE has no dispersion term, so can put a state that dispersion binds, as it does a large adsorbed molecule, far too high. The methods' agreement is therefore also counted without it. A value “on a cluster” is a hybrid's on the slab, corrected to the named method on a cluster that is cut from it, and so isn't independent of that hybrid's."}, {"for": ["amorphous Si₂N₂O with 1.7 NH₂, 3.4 OH and 3.4 NH per nm²; site 1; (*NH)₂(*O)Si(OH); bond to OH"], "about": "Plane-wave PAW DFT on slabs in VASP 6.6.1, with no zero-point terms. A learned potential proposed the structures, r²SCAN+rVV10 converged them, and any other method is a single point on those. Where 17 saddles from the same search were set against experiments, mostly for small molecules on silicon and metals, r²SCAN+rVV10's energy from the gas was off by 0.38 eV on average (70% of their mean size), and too low in 16. Against seven measured activation energies of eliminations from silanes, halodisilanes and germanes in the gas, r²SCAN+rVV10 with zero-point terms was off by 0.18 eV on average (8%), and missed our mark on the changes between like reactions (0.28 eV off, or about 100% of their mean size). On those molecules ωB97M-V (7%) and CCSD(T) (5%) met our marks. The highest step of one atom's removal didn't predict the measured activation energies of eight whole etches of Si and SiO₂, and missed our mark. Three of those, all by halogens or their atoms, had a stage for which no path to a stable product was found, and the other five were off by 0.8 eV on average (about 80%). These checks, and any counts of repeated searches, are from calculations in our DFT code, another code. The quickest 26 of 28 steps that were searched afresh in both codes had the same sort of outcome, though in one a search found only a part of the path. Their r²SCAN+rVV10 barriers and other energies differed by a mean 0.018 eV (under 2%), and by at most 0.05 eV but for two reaction energies (0.13 and 0.28 eV), whose searches probably found different products. The other 2 weren't compared. RPBE has no dispersion term, so can put a state that dispersion binds, as it does a large adsorbed molecule, far too high. The methods' agreement is therefore also counted without it."}], "members": [{"member": "amorphous SiO₂ with 1.4 free OH per nm²; site 1; (*O)₃Si(OH); bond to OH", "note": "Its own record lists a doubt.", "r²SCAN+rVV10": 0.65, "CCSD(T) on a cluster": 0.66, "HSE06-D3(BJ)": 0.76, "rev-vdW-DF2": 0.69, "RPBE": 0.73, "ωB97M-V on a cluster": 0.64}, {"member": "amorphous SiO₂ with 1.4 free OH per nm²; site 2; (*O)₃Si(OH); bond to OH", "note": "Only a part of the step has a saddle. Its adsorbed state has a molecule bonded to another atom than the reacting one, and a rise from there includes any release of that. "}, {"member": "amorphous SiO₂ with 2.1 OSiMe₃ and 2.1 OH per nm²; site 2; (*O)₃Si(OH); bond to OH", "note": "Its own record lists a doubt. In its adsorbed complex a proton is shared or has passed to a base.", "r²SCAN+rVV10": 1.0, "CCSD(T) on a cluster": 0.93, "HSE06-D3(BJ)": 1.04, "rev-vdW-DF2": 1.03, "RPBE": 1.02, "ωB97M-V on a cluster": 0.93}, {"member": "amorphous Si₂N₂O with 1.7 NH₂, 3.4 OH and 3.4 NH per nm²; site 1; (*NH)₂(*O)Si(OH); bond to OH", "note": "Only a part of the step has a saddle. In its adsorbed complex a proton is shared or has passed to a base."}, {"member": "α-quartz SiO₂(10-10) with 7.6 vicinal silanols per nm²; site 1; (*O)₃Si(OH); bond to OH", "note": "Only a later part of the step has a saddle. In its adsorbed complex a proton is shared or has passed to a base."}, {"member": "β-Si₃N₄(0001) with 6.0 OH and 6.0 NH per nm²; site 1; (*N)₂(*NH)Si(OH); bond to OH", "note": "Its own record lists a doubt. Its path starts with one bond already parted, for which no saddle was located. In its adsorbed complex a proton is shared or has passed to a base.", "r²SCAN+rVV10": 1.49, "CCSD(T) on a cluster": 1.48, "HSE06-D3(BJ)": 1.53, "rev-vdW-DF2": 1.43, "RPBE": 1.56, "ωB97M-V on a cluster": 1.46}], "agreement": {"margin": 0.03, "all methods but CCSD(T) on a cluster and RPBE and ωB97M-V on a cluster": {"on_each_member's_sign": {"agree": 3, "disagree": 0}, "on_each_pair's_order": {"agree": 3, "disagree": 0}}, "all methods": {"on_each_member's_sign": {"agree": 3, "disagree": 0}, "on_each_pair's_order": {"agree": 3, "disagree": 0}}, "HSE06-D3(BJ) against r²SCAN+rVV10": {"on_each_member's_sign": {"agree": 3, "disagree": 0}, "on_each_pair's_order": {"agree": 3, "disagree": 0}, "mean_difference": 0.0633, "mean_absolute_difference_as_percent_of_the_mean_size": 6.1, "mean_absolute_difference_in_changes_between_members_as_percent_of_their_mean_size": 8.3}, "rev-vdW-DF2 against r²SCAN+rVV10": {"on_each_member's_sign": {"agree": 3, "disagree": 0}, "on_each_pair's_order": {"agree": 3, "disagree": 0}, "mean_difference": 0.00333, "mean_absolute_difference_as_percent_of_the_mean_size": 4.1, "mean_absolute_difference_in_changes_between_members_as_percent_of_their_mean_size": 11.9}, "CCSD(T) on a cluster against r²SCAN+rVV10": {"on_each_member's_sign": {"agree": 3, "disagree": 0}, "on_each_pair's_order": {"agree": 3, "disagree": 0}, "mean_difference": -0.0233, "mean_absolute_difference_as_percent_of_the_mean_size": 2.9, "mean_absolute_difference_in_changes_between_members_as_percent_of_their_mean_size": 9.5}, "RPBE against r²SCAN+rVV10": {"on_each_member's_sign": {"agree": 3, "disagree": 0}, "on_each_pair's_order": {"agree": 3, "disagree": 0}, "mean_difference": 0.0567, "mean_absolute_difference_as_percent_of_the_mean_size": 5.4, "mean_absolute_difference_in_changes_between_members_as_percent_of_their_mean_size": 7.1}, "ωB97M-V on a cluster against r²SCAN+rVV10": {"on_each_member's_sign": {"agree": 3, "disagree": 0}, "on_each_pair's_order": {"agree": 3, "disagree": 0}, "mean_difference": -0.0367, "mean_absolute_difference_as_percent_of_the_mean_size": 3.5, "mean_absolute_difference_in_changes_between_members_as_percent_of_their_mean_size": 7.1}}}, {"quantity": "the largest rise on the whole way from the reactants to the products, any desorption included, in eV", "methods_and_checks": [{"for": ["amorphous SiO₂ with 1.4 free OH per nm²; site 1; (*O)₃Si(OH); bond to OH", "amorphous SiO₂ with 1.4 free OH per nm²; site 2; (*O)₃Si(OH); bond to OH", "amorphous SiO₂ with 2.1 OSiMe₃ and 2.1 OH per nm²; site 2; (*O)₃Si(OH); bond to OH", "α-quartz SiO₂(10-10) with 7.6 vicinal silanols per nm²; site 1; (*O)₃Si(OH); bond to OH", "β-Si₃N₄(0001) with 6.0 OH and 6.0 NH per nm²; site 1; (*N)₂(*NH)Si(OH); bond to OH"], "about": "Plane-wave PAW DFT on slabs in VASP 6.6.1, with no zero-point terms. A learned potential proposed the structures, r²SCAN+rVV10 converged them, and any other method is a single point on those. Where 17 saddles from the same search were set against experiments, mostly for small molecules on silicon and metals, r²SCAN+rVV10's energy from the gas was off by 0.38 eV on average (70% of their mean size), and too low in 16. Against seven measured activation energies of eliminations from silanes, halodisilanes and germanes in the gas, r²SCAN+rVV10 with zero-point terms was off by 0.18 eV on average (8%), and missed our mark on the changes between like reactions (0.28 eV off, or about 100% of their mean size). On those molecules ωB97M-V (7%) and CCSD(T) (5%) met our marks. The highest step of one atom's removal didn't predict the measured activation energies of eight whole etches of Si and SiO₂, and missed our mark. Three of those, all by halogens or their atoms, had a stage for which no path to a stable product was found, and the other five were off by 0.8 eV on average (about 80%). These checks, and any counts of repeated searches, are from calculations in our DFT code, another code. The quickest 26 of 28 steps that were searched afresh in both codes had the same sort of outcome, though in one a search found only a part of the path. Their r²SCAN+rVV10 barriers and other energies differed by a mean 0.018 eV (under 2%), and by at most 0.05 eV but for two reaction energies (0.13 and 0.28 eV), whose searches probably found different products. The other 2 weren't compared. RPBE has no dispersion term, so can put a state that dispersion binds, as it does a large adsorbed molecule, far too high. The methods' agreement is therefore also counted without it. A value “on a cluster” is a hybrid's on the slab, corrected to the named method on a cluster that is cut from it, and so isn't independent of that hybrid's."}, {"for": ["amorphous Si₂N₂O with 1.7 NH₂, 3.4 OH and 3.4 NH per nm²; site 1; (*NH)₂(*O)Si(OH); bond to OH"], "about": "Plane-wave PAW DFT on slabs in VASP 6.6.1, with no zero-point terms. A learned potential proposed the structures, r²SCAN+rVV10 converged them, and any other method is a single point on those. Where 17 saddles from the same search were set against experiments, mostly for small molecules on silicon and metals, r²SCAN+rVV10's energy from the gas was off by 0.38 eV on average (70% of their mean size), and too low in 16. Against seven measured activation energies of eliminations from silanes, halodisilanes and germanes in the gas, r²SCAN+rVV10 with zero-point terms was off by 0.18 eV on average (8%), and missed our mark on the changes between like reactions (0.28 eV off, or about 100% of their mean size). On those molecules ωB97M-V (7%) and CCSD(T) (5%) met our marks. The highest step of one atom's removal didn't predict the measured activation energies of eight whole etches of Si and SiO₂, and missed our mark. Three of those, all by halogens or their atoms, had a stage for which no path to a stable product was found, and the other five were off by 0.8 eV on average (about 80%). These checks, and any counts of repeated searches, are from calculations in our DFT code, another code. The quickest 26 of 28 steps that were searched afresh in both codes had the same sort of outcome, though in one a search found only a part of the path. Their r²SCAN+rVV10 barriers and other energies differed by a mean 0.018 eV (under 2%), and by at most 0.05 eV but for two reaction energies (0.13 and 0.28 eV), whose searches probably found different products. The other 2 weren't compared. RPBE has no dispersion term, so can put a state that dispersion binds, as it does a large adsorbed molecule, far too high. The methods' agreement is therefore also counted without it."}], "members": [{"member": "amorphous SiO₂ with 1.4 free OH per nm²; site 1; (*O)₃Si(OH); bond to OH", "note": "Its own record lists a doubt. It includes the relay's own desorption.", "r²SCAN+rVV10": 1.12, "CCSD(T) on a cluster": 0.89, "HSE06-D3(BJ)": 1.07, "rev-vdW-DF2": 1.08, "RPBE": 0.73, "ωB97M-V on a cluster": 0.97}, {"member": "amorphous SiO₂ with 1.4 free OH per nm²; site 2; (*O)₃Si(OH); bond to OH", "note": "Its own record lists a doubt. Its adsorbed state has a molecule bonded to another atom than the reacting one, and a rise from there includes any release of that. It includes the relay's own desorption.", "r²SCAN+rVV10": 2.4, "HSE06-D3(BJ)": 2.26, "rev-vdW-DF2": 2.22, "RPBE": 1.21, "ωB97M-V on a cluster": 2.26}, {"member": "amorphous SiO₂ with 2.1 OSiMe₃ and 2.1 OH per nm²; site 2; (*O)₃Si(OH); bond to OH", "note": "Its own record lists a doubt. In its adsorbed complex a proton is shared or has passed to a base. It includes the relay's own desorption.", "r²SCAN+rVV10": 1.41, "CCSD(T) on a cluster": 1.11, "HSE06-D3(BJ)": 1.33, "rev-vdW-DF2": 1.34, "RPBE": 1.02, "ωB97M-V on a cluster": 1.22}, {"member": "amorphous Si₂N₂O with 1.7 NH₂, 3.4 OH and 3.4 NH per nm²; site 1; (*NH)₂(*O)Si(OH); bond to OH", "note": "Its own record lists a doubt. It counts from an adsorbed form off the path, in which one gas lies 6.4 Å from the nearest of the surface's reacting atoms, and 0.52 eV of it in r²SCAN+rVV10 is only the rise from there to the path's start. In its adsorbed complex a proton is shared or has passed to a base. It includes the relay's own desorption. The acid gives its proton to the ammonia before the first saddle, at which its F binds, and the NH₄⁺ delivers a proton at the second.", "r²SCAN+rVV10": 1.59, "HSE06-D3(BJ)": 1.51, "rev-vdW-DF2": 1.57, "RPBE": 1.36}, {"member": "α-quartz SiO₂(10-10) with 7.6 vicinal silanols per nm²; site 1; (*O)₃Si(OH); bond to OH", "note": "Only a later part of the step has a saddle. In its adsorbed complex a proton is shared or has passed to a base."}, {"member": "β-Si₃N₄(0001) with 6.0 OH and 6.0 NH per nm²; site 1; (*N)₂(*NH)Si(OH); bond to OH", "note": "Its own record lists a doubt. Its path starts with one bond already parted, for which no saddle was located. In its adsorbed complex a proton is shared or has passed to a base.", "r²SCAN+rVV10": 1.49, "CCSD(T) on a cluster": 1.48, "HSE06-D3(BJ)": 1.53, "rev-vdW-DF2": 1.43, "RPBE": 1.56, "ωB97M-V on a cluster": 1.46}], "agreement": {"margin": 0.03, "all methods but CCSD(T) on a cluster and RPBE and ωB97M-V on a cluster": {"on_each_member's_sign": {"agree": 5, "disagree": 0}, "on_each_pair's_order": {"agree": 9, "disagree": 0, "too_close_to_tell": 1}}, "all methods": {"on_each_member's_sign": {"agree": 5, "disagree": 0}, "on_each_pair's_order": {"agree": 7, "disagree": 3}}, "HSE06-D3(BJ) against r²SCAN+rVV10": {"on_each_member's_sign": {"agree": 5, "disagree": 0}, "on_each_pair's_order": {"agree": 9, "disagree": 0, "too_close_to_tell": 1}, "mean_difference": -0.062, "mean_absolute_difference_as_percent_of_the_mean_size": 4.9, "mean_absolute_difference_in_changes_between_members_as_percent_of_their_mean_size": 14.2}, "rev-vdW-DF2 against r²SCAN+rVV10": {"on_each_member's_sign": {"agree": 5, "disagree": 0}, "on_each_pair's_order": {"agree": 10, "disagree": 0}, "mean_difference": -0.074, "mean_absolute_difference_as_percent_of_the_mean_size": 4.6, "mean_absolute_difference_in_changes_between_members_as_percent_of_their_mean_size": 12.8}, "RPBE against r²SCAN+rVV10": {"on_each_member's_sign": {"agree": 5, "disagree": 0}, "on_each_pair's_order": {"agree": 7, "disagree": 3}, "mean_difference": -0.426, "mean_absolute_difference_as_percent_of_the_mean_size": 28.3, "mean_absolute_difference_in_changes_between_members_as_percent_of_their_mean_size": 97.8}, "ωB97M-V on a cluster against r²SCAN+rVV10": {"on_each_member's_sign": {"agree": 4, "disagree": 0}, "on_each_pair's_order": {"agree": 6, "disagree": 0}, "mean_difference": -0.128, "mean_absolute_difference_as_percent_of_the_mean_size": 7.9, "mean_absolute_difference_in_changes_between_members_as_percent_of_their_mean_size": 12.5}, "CCSD(T) on a cluster against r²SCAN+rVV10": {"on_each_member's_sign": {"agree": 3, "disagree": 0}, "on_each_pair's_order": {"agree": 3, "disagree": 0}, "mean_difference": -0.18, "mean_absolute_difference_as_percent_of_the_mean_size": 13.4, "mean_absolute_difference_in_changes_between_members_as_percent_of_their_mean_size": 78.4}}}, {"quantity": "the saddle's energy from the gas, in eV", "methods_and_checks": [{"for": ["amorphous SiO₂ with 1.4 free OH per nm²; site 1; (*O)₃Si(OH); bond to OH", "amorphous SiO₂ with 1.4 free OH per nm²; site 2; (*O)₃Si(OH); bond to OH", "amorphous SiO₂ with 2.1 OSiMe₃ and 2.1 OH per nm²; site 2; (*O)₃Si(OH); bond to OH", "α-quartz SiO₂(10-10) with 7.6 vicinal silanols per nm²; site 1; (*O)₃Si(OH); bond to OH", "β-Si₃N₄(0001) with 6.0 OH and 6.0 NH per nm²; site 1; (*N)₂(*NH)Si(OH); bond to OH"], "about": "Plane-wave PAW DFT on slabs in VASP 6.6.1, with no zero-point terms. A learned potential proposed the structures, r²SCAN+rVV10 converged them, and any other method is a single point on those. Where 17 saddles from the same search were set against experiments, mostly for small molecules on silicon and metals, r²SCAN+rVV10's energy from the gas was off by 0.38 eV on average (70% of their mean size), and too low in 16. Against seven measured activation energies of eliminations from silanes, halodisilanes and germanes in the gas, r²SCAN+rVV10 with zero-point terms was off by 0.18 eV on average (8%), and missed our mark on the changes between like reactions (0.28 eV off, or about 100% of their mean size). On those molecules ωB97M-V (7%) and CCSD(T) (5%) met our marks. The highest step of one atom's removal didn't predict the measured activation energies of eight whole etches of Si and SiO₂, and missed our mark. Three of those, all by halogens or their atoms, had a stage for which no path to a stable product was found, and the other five were off by 0.8 eV on average (about 80%). These checks, and any counts of repeated searches, are from calculations in our DFT code, another code. The quickest 26 of 28 steps that were searched afresh in both codes had the same sort of outcome, though in one a search found only a part of the path. Their r²SCAN+rVV10 barriers and other energies differed by a mean 0.018 eV (under 2%), and by at most 0.05 eV but for two reaction energies (0.13 and 0.28 eV), whose searches probably found different products. The other 2 weren't compared. RPBE has no dispersion term, so can put a state that dispersion binds, as it does a large adsorbed molecule, far too high. The methods' agreement is therefore also counted without it. A value “on a cluster” is a hybrid's on the slab, corrected to the named method on a cluster that is cut from it, and so isn't independent of that hybrid's."}, {"for": ["amorphous Si₂N₂O with 1.7 NH₂, 3.4 OH and 3.4 NH per nm²; site 1; (*NH)₂(*O)Si(OH); bond to OH"], "about": "Plane-wave PAW DFT on slabs in VASP 6.6.1, with no zero-point terms. A learned potential proposed the structures, r²SCAN+rVV10 converged them, and any other method is a single point on those. Where 17 saddles from the same search were set against experiments, mostly for small molecules on silicon and metals, r²SCAN+rVV10's energy from the gas was off by 0.38 eV on average (70% of their mean size), and too low in 16. Against seven measured activation energies of eliminations from silanes, halodisilanes and germanes in the gas, r²SCAN+rVV10 with zero-point terms was off by 0.18 eV on average (8%), and missed our mark on the changes between like reactions (0.28 eV off, or about 100% of their mean size). On those molecules ωB97M-V (7%) and CCSD(T) (5%) met our marks. The highest step of one atom's removal didn't predict the measured activation energies of eight whole etches of Si and SiO₂, and missed our mark. Three of those, all by halogens or their atoms, had a stage for which no path to a stable product was found, and the other five were off by 0.8 eV on average (about 80%). These checks, and any counts of repeated searches, are from calculations in our DFT code, another code. The quickest 26 of 28 steps that were searched afresh in both codes had the same sort of outcome, though in one a search found only a part of the path. Their r²SCAN+rVV10 barriers and other energies differed by a mean 0.018 eV (under 2%), and by at most 0.05 eV but for two reaction energies (0.13 and 0.28 eV), whose searches probably found different products. The other 2 weren't compared. RPBE has no dispersion term, so can put a state that dispersion binds, as it does a large adsorbed molecule, far too high. The methods' agreement is therefore also counted without it."}], "members": [{"member": "amorphous SiO₂ with 1.4 free OH per nm²; site 1; (*O)₃Si(OH); bond to OH", "note": "Its own record lists a doubt.", "r²SCAN+rVV10": -0.86, "CCSD(T) on a cluster": -0.62, "HSE06-D3(BJ)": -0.67, "rev-vdW-DF2": -0.76, "RPBE": -0.05, "ωB97M-V on a cluster": -0.7}, {"member": "amorphous SiO₂ with 1.4 free OH per nm²; site 2; (*O)₃Si(OH); bond to OH", "note": "Only a part of the step has a saddle. Its adsorbed state has a molecule bonded to another atom than the reacting one, and a rise from there includes any release of that. "}, {"member": "amorphous SiO₂ with 2.1 OSiMe₃ and 2.1 OH per nm²; site 2; (*O)₃Si(OH); bond to OH", "note": "Its own record lists a doubt. In its adsorbed complex a proton is shared or has passed to a base.", "r²SCAN+rVV10": -0.56, "CCSD(T) on a cluster": -0.28, "HSE06-D3(BJ)": -0.36, "rev-vdW-DF2": -0.41, "RPBE": 0.68, "ωB97M-V on a cluster": -0.37}, {"member": "amorphous Si₂N₂O with 1.7 NH₂, 3.4 OH and 3.4 NH per nm²; site 1; (*NH)₂(*O)Si(OH); bond to OH", "note": "Only a part of the step has a saddle. In its adsorbed complex a proton is shared or has passed to a base."}, {"member": "α-quartz SiO₂(10-10) with 7.6 vicinal silanols per nm²; site 1; (*O)₃Si(OH); bond to OH", "note": "Only a later part of the step has a saddle. In its adsorbed complex a proton is shared or has passed to a base."}, {"member": "β-Si₃N₄(0001) with 6.0 OH and 6.0 NH per nm²; site 1; (*N)₂(*NH)Si(OH); bond to OH", "note": "Its own record lists a doubt. Its path starts with one bond already parted, for which no saddle was located. In its adsorbed complex a proton is shared or has passed to a base.", "r²SCAN+rVV10": -0.09, "CCSD(T) on a cluster": 0.25, "HSE06-D3(BJ)": 0.11, "rev-vdW-DF2": -0.07, "RPBE": 0.74, "ωB97M-V on a cluster": 0.11}], "agreement": {"margin": 0.03, "all methods but CCSD(T) on a cluster and RPBE and ωB97M-V on a cluster": {"on_each_member's_sign": {"agree": 2, "disagree": 1}, "on_each_pair's_order": {"agree": 3, "disagree": 0}}, "all methods": {"on_each_member's_sign": {"agree": 1, "disagree": 2}, "on_each_pair's_order": {"agree": 3, "disagree": 0}}, "HSE06-D3(BJ) against r²SCAN+rVV10": {"on_each_member's_sign": {"agree": 2, "disagree": 1}, "on_each_pair's_order": {"agree": 3, "disagree": 0}, "mean_difference": 0.197, "mean_absolute_difference_as_percent_of_the_mean_size": 39.1, "mean_absolute_difference_in_changes_between_members_as_percent_of_their_mean_size": 1.3}, "rev-vdW-DF2 against r²SCAN+rVV10": {"on_each_member's_sign": {"agree": 3, "disagree": 0}, "on_each_pair's_order": {"agree": 3, "disagree": 0}, "mean_difference": 0.09, "mean_absolute_difference_as_percent_of_the_mean_size": 17.9, "mean_absolute_difference_in_changes_between_members_as_percent_of_their_mean_size": 16.9}, "CCSD(T) on a cluster against r²SCAN+rVV10": {"on_each_member's_sign": {"agree": 2, "disagree": 1}, "on_each_pair's_order": {"agree": 3, "disagree": 0}, "mean_difference": 0.287, "mean_absolute_difference_as_percent_of_the_mean_size": 57.0, "mean_absolute_difference_in_changes_between_members_as_percent_of_their_mean_size": 13.0}, "RPBE against r²SCAN+rVV10": {"on_each_member's_sign": {"agree": 1, "disagree": 2}, "on_each_pair's_order": {"agree": 3, "disagree": 0}, "mean_difference": 0.96, "mean_absolute_difference_as_percent_of_the_mean_size": 190.7, "mean_absolute_difference_in_changes_between_members_as_percent_of_their_mean_size": 55.8}, "ωB97M-V on a cluster against r²SCAN+rVV10": {"on_each_member's_sign": {"agree": 2, "disagree": 1}, "on_each_pair's_order": {"agree": 3, "disagree": 0}, "mean_difference": 0.183, "mean_absolute_difference_as_percent_of_the_mean_size": 36.4, "mean_absolute_difference_in_changes_between_members_as_percent_of_their_mean_size": 5.2}}}, {"quantity": "the adsorption energy, in eV", "methods_and_checks": [{"for": ["amorphous SiO₂ with 1.4 free OH per nm²; site 1; (*O)₃Si(OH); bond to OH", "amorphous SiO₂ with 1.4 free OH per nm²; site 2; (*O)₃Si(OH); bond to OH", "amorphous SiO₂ with 2.1 OSiMe₃ and 2.1 OH per nm²; site 2; (*O)₃Si(OH); bond to OH", "α-quartz SiO₂(10-10) with 7.6 vicinal silanols per nm²; site 1; (*O)₃Si(OH); bond to OH", "β-Si₃N₄(0001) with 6.0 OH and 6.0 NH per nm²; site 1; (*N)₂(*NH)Si(OH); bond to OH"], "about": "Plane-wave PAW DFT on slabs in VASP 6.6.1, with no zero-point terms. A learned potential proposed the structures, r²SCAN+rVV10 converged them, and any other method is a single point on those. Where 17 saddles from the same search were set against experiments, mostly for small molecules on silicon and metals, r²SCAN+rVV10's energy from the gas was off by 0.38 eV on average (70% of their mean size), and too low in 16. Against seven measured activation energies of eliminations from silanes, halodisilanes and germanes in the gas, r²SCAN+rVV10 with zero-point terms was off by 0.18 eV on average (8%), and missed our mark on the changes between like reactions (0.28 eV off, or about 100% of their mean size). On those molecules ωB97M-V (7%) and CCSD(T) (5%) met our marks. The highest step of one atom's removal didn't predict the measured activation energies of eight whole etches of Si and SiO₂, and missed our mark. Three of those, all by halogens or their atoms, had a stage for which no path to a stable product was found, and the other five were off by 0.8 eV on average (about 80%). These checks, and any counts of repeated searches, are from calculations in our DFT code, another code. The quickest 26 of 28 steps that were searched afresh in both codes had the same sort of outcome, though in one a search found only a part of the path. Their r²SCAN+rVV10 barriers and other energies differed by a mean 0.018 eV (under 2%), and by at most 0.05 eV but for two reaction energies (0.13 and 0.28 eV), whose searches probably found different products. The other 2 weren't compared. RPBE has no dispersion term, so can put a state that dispersion binds, as it does a large adsorbed molecule, far too high. The methods' agreement is therefore also counted without it. A value “on a cluster” is a hybrid's on the slab, corrected to the named method on a cluster that is cut from it, and so isn't independent of that hybrid's."}, {"for": ["amorphous Si₂N₂O with 1.7 NH₂, 3.4 OH and 3.4 NH per nm²; site 1; (*NH)₂(*O)Si(OH); bond to OH"], "about": "Plane-wave PAW DFT on slabs in VASP 6.6.1, with no zero-point terms. A learned potential proposed the structures, r²SCAN+rVV10 converged them, and any other method is a single point on those. Where 17 saddles from the same search were set against experiments, mostly for small molecules on silicon and metals, r²SCAN+rVV10's energy from the gas was off by 0.38 eV on average (70% of their mean size), and too low in 16. Against seven measured activation energies of eliminations from silanes, halodisilanes and germanes in the gas, r²SCAN+rVV10 with zero-point terms was off by 0.18 eV on average (8%), and missed our mark on the changes between like reactions (0.28 eV off, or about 100% of their mean size). On those molecules ωB97M-V (7%) and CCSD(T) (5%) met our marks. The highest step of one atom's removal didn't predict the measured activation energies of eight whole etches of Si and SiO₂, and missed our mark. Three of those, all by halogens or their atoms, had a stage for which no path to a stable product was found, and the other five were off by 0.8 eV on average (about 80%). These checks, and any counts of repeated searches, are from calculations in our DFT code, another code. The quickest 26 of 28 steps that were searched afresh in both codes had the same sort of outcome, though in one a search found only a part of the path. Their r²SCAN+rVV10 barriers and other energies differed by a mean 0.018 eV (under 2%), and by at most 0.05 eV but for two reaction energies (0.13 and 0.28 eV), whose searches probably found different products. The other 2 weren't compared. RPBE has no dispersion term, so can put a state that dispersion binds, as it does a large adsorbed molecule, far too high. The methods' agreement is therefore also counted without it."}], "members": [{"member": "amorphous SiO₂ with 1.4 free OH per nm²; site 1; (*O)₃Si(OH); bond to OH", "note": "Its own record lists a doubt.", "r²SCAN+rVV10": -1.51, "CCSD(T) on a cluster": -1.28, "HSE06-D3(BJ)": -1.43, "rev-vdW-DF2": -1.45, "RPBE": -0.78, "ωB97M-V on a cluster": -1.34}, {"member": "amorphous SiO₂ with 1.4 free OH per nm²; site 2; (*O)₃Si(OH); bond to OH", "note": "Its own record lists a doubt. Its adsorbed state has a molecule bonded to another atom than the reacting one, and a rise from there includes any release of that. ", "r²SCAN+rVV10": -2.17, "HSE06-D3(BJ)": -2.05, "rev-vdW-DF2": -1.98, "RPBE": -1.15, "ωB97M-V on a cluster": -2.0}, {"member": "amorphous SiO₂ with 2.1 OSiMe₃ and 2.1 OH per nm²; site 2; (*O)₃Si(OH); bond to OH", "note": "Its own record lists a doubt. In its adsorbed complex a proton is shared or has passed to a base.", "r²SCAN+rVV10": -1.56, "CCSD(T) on a cluster": -1.21, "HSE06-D3(BJ)": -1.4, "rev-vdW-DF2": -1.44, "RPBE": -0.34, "ωB97M-V on a cluster": -1.31}, {"member": "amorphous Si₂N₂O with 1.7 NH₂, 3.4 OH and 3.4 NH per nm²; site 1; (*NH)₂(*O)Si(OH); bond to OH", "note": "Its own record lists a doubt. In its adsorbed complex a proton is shared or has passed to a base.", "r²SCAN+rVV10": -1.86, "HSE06-D3(BJ)": -1.74, "rev-vdW-DF2": -1.79, "RPBE": -0.97}, {"member": "α-quartz SiO₂(10-10) with 7.6 vicinal silanols per nm²; site 1; (*O)₃Si(OH); bond to OH", "note": "Its own record lists a doubt. Its path starts with one bond already parted, for which no saddle was located. In its adsorbed complex a proton is shared or has passed to a base.", "r²SCAN+rVV10": -1.83, "CCSD(T) on a cluster": -1.53, "HSE06-D3(BJ)": -1.72, "rev-vdW-DF2": -1.76, "RPBE": -0.97, "ωB97M-V on a cluster": -1.62}, {"member": "β-Si₃N₄(0001) with 6.0 OH and 6.0 NH per nm²; site 1; (*N)₂(*NH)Si(OH); bond to OH", "note": "Its own record lists a doubt. Its path starts with one bond already parted, for which no saddle was located. In its adsorbed complex a proton is shared or has passed to a base.", "r²SCAN+rVV10": -1.58, "CCSD(T) on a cluster": -1.24, "HSE06-D3(BJ)": -1.42, "rev-vdW-DF2": -1.5, "RPBE": -0.82, "ωB97M-V on a cluster": -1.35}], "agreement": {"margin": 0.03, "all methods but CCSD(T) on a cluster and RPBE and ωB97M-V on a cluster": {"on_each_member's_sign": {"agree": 6, "disagree": 0}, "on_each_pair's_order": {"agree": 11, "disagree": 0, "too_close_to_tell": 4}}, "all methods": {"on_each_member's_sign": {"agree": 6, "disagree": 0}, "on_each_pair's_order": {"agree": 11, "disagree": 2, "too_close_to_tell": 2}}, "HSE06-D3(BJ) against r²SCAN+rVV10": {"on_each_member's_sign": {"agree": 6, "disagree": 0}, "on_each_pair's_order": {"agree": 11, "disagree": 0, "too_close_to_tell": 4}, "mean_difference": 0.125, "mean_absolute_difference_as_percent_of_the_mean_size": 7.1, "mean_absolute_difference_in_changes_between_members_as_percent_of_their_mean_size": 12.4}, "rev-vdW-DF2 against r²SCAN+rVV10": {"on_each_member's_sign": {"agree": 6, "disagree": 0}, "on_each_pair's_order": {"agree": 12, "disagree": 0, "too_close_to_tell": 3}, "mean_difference": 0.0983, "mean_absolute_difference_as_percent_of_the_mean_size": 5.6, "mean_absolute_difference_in_changes_between_members_as_percent_of_their_mean_size": 18.2}, "RPBE against r²SCAN+rVV10": {"on_each_member's_sign": {"agree": 6, "disagree": 0}, "on_each_pair's_order": {"agree": 12, "disagree": 1, "too_close_to_tell": 2}, "mean_difference": 0.913, "mean_absolute_difference_as_percent_of_the_mean_size": 52.1, "mean_absolute_difference_in_changes_between_members_as_percent_of_their_mean_size": 73.3}, "ωB97M-V on a cluster against r²SCAN+rVV10": {"on_each_member's_sign": {"agree": 5, "disagree": 0}, "on_each_pair's_order": {"agree": 7, "disagree": 0, "too_close_to_tell": 3}, "mean_difference": 0.206, "mean_absolute_difference_as_percent_of_the_mean_size": 11.9, "mean_absolute_difference_in_changes_between_members_as_percent_of_their_mean_size": 13.8}, "CCSD(T) on a cluster against r²SCAN+rVV10": {"on_each_member's_sign": {"agree": 4, "disagree": 0}, "on_each_pair's_order": {"agree": 3, "disagree": 2, "too_close_to_tell": 1}, "mean_difference": 0.305, "mean_absolute_difference_as_percent_of_the_mean_size": 18.8, "mean_absolute_difference_in_changes_between_members_as_percent_of_their_mean_size": 40.8}}}, {"quantity": "the reaction energy, in eV", "methods_and_checks": [{"for": ["amorphous SiO₂ with 1.4 free OH per nm²; site 1; (*O)₃Si(OH); bond to OH", "amorphous SiO₂ with 1.4 free OH per nm²; site 2; (*O)₃Si(OH); bond to OH", "amorphous SiO₂ with 2.1 OSiMe₃ and 2.1 OH per nm²; site 2; (*O)₃Si(OH); bond to OH", "α-quartz SiO₂(10-10) with 7.6 vicinal silanols per nm²; site 1; (*O)₃Si(OH); bond to OH", "β-Si₃N₄(0001) with 6.0 OH and 6.0 NH per nm²; site 1; (*N)₂(*NH)Si(OH); bond to OH"], "about": "Plane-wave PAW DFT on slabs in VASP 6.6.1, with no zero-point terms. A learned potential proposed the structures, r²SCAN+rVV10 converged them, and any other method is a single point on those. Where 17 saddles from the same search were set against experiments, mostly for small molecules on silicon and metals, r²SCAN+rVV10's energy from the gas was off by 0.38 eV on average (70% of their mean size), and too low in 16. Against seven measured activation energies of eliminations from silanes, halodisilanes and germanes in the gas, r²SCAN+rVV10 with zero-point terms was off by 0.18 eV on average (8%), and missed our mark on the changes between like reactions (0.28 eV off, or about 100% of their mean size). On those molecules ωB97M-V (7%) and CCSD(T) (5%) met our marks. The highest step of one atom's removal didn't predict the measured activation energies of eight whole etches of Si and SiO₂, and missed our mark. Three of those, all by halogens or their atoms, had a stage for which no path to a stable product was found, and the other five were off by 0.8 eV on average (about 80%). These checks, and any counts of repeated searches, are from calculations in our DFT code, another code. The quickest 26 of 28 steps that were searched afresh in both codes had the same sort of outcome, though in one a search found only a part of the path. Their r²SCAN+rVV10 barriers and other energies differed by a mean 0.018 eV (under 2%), and by at most 0.05 eV but for two reaction energies (0.13 and 0.28 eV), whose searches probably found different products. The other 2 weren't compared. RPBE has no dispersion term, so can put a state that dispersion binds, as it does a large adsorbed molecule, far too high. The methods' agreement is therefore also counted without it. A value “on a cluster” is a hybrid's on the slab, corrected to the named method on a cluster that is cut from it, and so isn't independent of that hybrid's."}, {"for": ["amorphous Si₂N₂O with 1.7 NH₂, 3.4 OH and 3.4 NH per nm²; site 1; (*NH)₂(*O)Si(OH); bond to OH"], "about": "Plane-wave PAW DFT on slabs in VASP 6.6.1, with no zero-point terms. A learned potential proposed the structures, r²SCAN+rVV10 converged them, and any other method is a single point on those. Where 17 saddles from the same search were set against experiments, mostly for small molecules on silicon and metals, r²SCAN+rVV10's energy from the gas was off by 0.38 eV on average (70% of their mean size), and too low in 16. Against seven measured activation energies of eliminations from silanes, halodisilanes and germanes in the gas, r²SCAN+rVV10 with zero-point terms was off by 0.18 eV on average (8%), and missed our mark on the changes between like reactions (0.28 eV off, or about 100% of their mean size). On those molecules ωB97M-V (7%) and CCSD(T) (5%) met our marks. The highest step of one atom's removal didn't predict the measured activation energies of eight whole etches of Si and SiO₂, and missed our mark. Three of those, all by halogens or their atoms, had a stage for which no path to a stable product was found, and the other five were off by 0.8 eV on average (about 80%). These checks, and any counts of repeated searches, are from calculations in our DFT code, another code. The quickest 26 of 28 steps that were searched afresh in both codes had the same sort of outcome, though in one a search found only a part of the path. Their r²SCAN+rVV10 barriers and other energies differed by a mean 0.018 eV (under 2%), and by at most 0.05 eV but for two reaction energies (0.13 and 0.28 eV), whose searches probably found different products. The other 2 weren't compared. RPBE has no dispersion term, so can put a state that dispersion binds, as it does a large adsorbed molecule, far too high. The methods' agreement is therefore also counted without it."}], "members": [{"member": "amorphous SiO₂ with 1.4 free OH per nm²; site 1; (*O)₃Si(OH); bond to OH", "note": "Its own record lists a doubt.", "r²SCAN+rVV10": -0.4, "CCSD(T) on a cluster": -0.39, "HSE06-D3(BJ)": -0.36, "rev-vdW-DF2": -0.36, "RPBE": -0.43, "ωB97M-V on a cluster": -0.38}, {"member": "amorphous SiO₂ with 1.4 free OH per nm²; site 2; (*O)₃Si(OH); bond to OH", "note": "Its own record lists a doubt. Its adsorbed state has a molecule bonded to another atom than the reacting one, and a rise from there includes any release of that. ", "r²SCAN+rVV10": -0.42, "HSE06-D3(BJ)": -0.38, "rev-vdW-DF2": -0.38, "RPBE": -0.46, "ωB97M-V on a cluster": -0.4}, {"member": "amorphous SiO₂ with 2.1 OSiMe₃ and 2.1 OH per nm²; site 2; (*O)₃Si(OH); bond to OH", "note": "Its own record lists a doubt. In its adsorbed complex a proton is shared or has passed to a base.", "r²SCAN+rVV10": -0.15, "CCSD(T) on a cluster": -0.1, "HSE06-D3(BJ)": -0.07, "rev-vdW-DF2": -0.1, "RPBE": -0.23, "ωB97M-V on a cluster": -0.09}, {"member": "amorphous Si₂N₂O with 1.7 NH₂, 3.4 OH and 3.4 NH per nm²; site 1; (*NH)₂(*O)Si(OH); bond to OH", "note": "Its own record lists a doubt. In its adsorbed complex a proton is shared or has passed to a base.", "r²SCAN+rVV10": -0.26, "HSE06-D3(BJ)": -0.23, "rev-vdW-DF2": -0.23, "RPBE": -0.34}, {"member": "α-quartz SiO₂(10-10) with 7.6 vicinal silanols per nm²; site 1; (*O)₃Si(OH); bond to OH", "note": "Its own record lists a doubt. In its adsorbed complex a proton is shared or has passed to a base. It's to the lowest product found. The path's own is +0.03 eV in r²SCAN+rVV10. ", "r²SCAN+rVV10": -0.14, "HSE06-D3(BJ)": -0.09, "rev-vdW-DF2": -0.07, "RPBE": -0.18}, {"member": "β-Si₃N₄(0001) with 6.0 OH and 6.0 NH per nm²; site 1; (*N)₂(*NH)Si(OH); bond to OH", "note": "Its own record lists a doubt. In its adsorbed complex a proton is shared or has passed to a base.", "r²SCAN+rVV10": -0.33, "CCSD(T) on a cluster": -0.28, "HSE06-D3(BJ)": -0.26, "rev-vdW-DF2": -0.28, "RPBE": -0.42, "ωB97M-V on a cluster": -0.28}], "agreement": {"margin": 0.03, "all methods but CCSD(T) on a cluster and RPBE and ωB97M-V on a cluster": {"on_each_member's_sign": {"agree": 6, "disagree": 0}, "on_each_pair's_order": {"agree": 12, "disagree": 0, "too_close_to_tell": 3}}, "all methods": {"on_each_member's_sign": {"agree": 6, "disagree": 0}, "on_each_pair's_order": {"agree": 11, "disagree": 0, "too_close_to_tell": 4}}, "HSE06-D3(BJ) against r²SCAN+rVV10": {"on_each_member's_sign": {"agree": 6, "disagree": 0}, "on_each_pair's_order": {"agree": 12, "disagree": 0, "too_close_to_tell": 3}, "mean_difference": 0.0517, "mean_absolute_difference_as_percent_of_the_mean_size": 18.2, "mean_absolute_difference_in_changes_between_members_as_percent_of_their_mean_size": 15.8}, "rev-vdW-DF2 against r²SCAN+rVV10": {"on_each_member's_sign": {"agree": 6, "disagree": 0}, "on_each_pair's_order": {"agree": 13, "disagree": 0, "too_close_to_tell": 2}, "mean_difference": 0.0467, "mean_absolute_difference_as_percent_of_the_mean_size": 16.5, "mean_absolute_difference_in_changes_between_members_as_percent_of_their_mean_size": 10.8}, "RPBE against r²SCAN+rVV10": {"on_each_member's_sign": {"agree": 6, "disagree": 0}, "on_each_pair's_order": {"agree": 12, "disagree": 0, "too_close_to_tell": 3}, "mean_difference": -0.06, "mean_absolute_difference_as_percent_of_the_mean_size": 21.2, "mean_absolute_difference_in_changes_between_members_as_percent_of_their_mean_size": 20.7}, "ωB97M-V on a cluster against r²SCAN+rVV10": {"on_each_member's_sign": {"agree": 4, "disagree": 0}, "on_each_pair's_order": {"agree": 5, "disagree": 0, "too_close_to_tell": 1}, "mean_difference": 0.0375, "mean_absolute_difference_as_percent_of_the_mean_size": 11.5, "mean_absolute_difference_in_changes_between_members_as_percent_of_their_mean_size": 17.0}, "CCSD(T) on a cluster against r²SCAN+rVV10": {"on_each_member's_sign": {"agree": 3, "disagree": 0}, "on_each_pair's_order": {"agree": 3, "disagree": 0}, "mean_difference": 0.0367, "mean_absolute_difference_as_percent_of_the_mean_size": 12.5, "mean_absolute_difference_in_changes_between_members_as_percent_of_their_mean_size": 16.0}}}]}